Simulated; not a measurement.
{"formula": "C8H4F3N", "space_group": "P2_1/c", "property": "point defect", "of": {"defect": "O on F's site", "site": ["F", "4e", 0.4404, 0.5131, 0.3572]}, "method": {"name": "HSE06 supercell at one k-point, with the atoms held where r²SCAN+rVV10 left them after a search in PBEsol, and corrected for its size", "program": "VASP 6.6.1, with our DFT code for the band gap and the permittivities, and pydefect 0.10.1 for the correction"}, "notes": ["The remaining notes are on the crystal's structure and ground state.", "In a crystal of molecules, the gap in r²SCAN+rVV10 was typically 35 to 45% narrower than by G₀W₀ in our tests."], "caution": "Some of these results are doubtful; see the notes after them.", "values": {"host_band_gap_eV": 4.77, "stable_charges": [1, 0, -1], "transition_levels": [{"charges": "+1/0", "above_valence_band_eV": 0.31, "below_conduction_band_eV": 4.46}, {"charges": "0/-1", "above_valence_band_eV": 1.95, "below_conduction_band_eV": 2.82}]}, "structure": {"cell": {"a": 7.926, "b": 5.893, "c": 15.403, "beta": 109.05}, "sites": [["C", "4e", 0.1589, 0.2392, 0.071], ["C", "4e", 0.1654, 0.1869, 0.4162], ["C", "4e", 0.2034, 0.1166, 0.5075], ["C", "4e", 0.2115, 0.0487, 0.3549], ["C", "4e", 0.2838, 0.5937, 0.037], ["C", "4e", 0.2931, 0.6593, 0.8847], ["C", "4e", 0.3274, 0.7315, 0.9747], ["C", "4e", 0.3415, 0.6936, 0.317], ["H", "4e", 0.0982, 0.1528, 0.894], ["H", "4e", 0.1837, 0.1012, 0.2842], ["H", "4e", 0.3106, 0.6482, 0.1074], ["H", "4e", 0.3877, 0.6049, 0.4966], ["N", "4e", 0.1241, 0.1209, 0.1226], ["F", "4e", 0.1957, 0.6113, 0.2517], ["F", "4e", 0.4359, 0.6915, 0.7728], ["F", "4e", 0.4404, 0.5131, 0.3572]], "relaxed_in": "r²SCAN+rVV10", "starting_structure": "a measured one from the Crystallography Open Database"}, "ground_state": {"method": "r²SCAN+rVV10", "program": "our DFT code", "energy_above_hull_meV_per_atom": 314, "magnetic_order": "none"}, "notes_on_the_results": {"notes": ["Charges from +1 to −1 were calculated, in a supercell of 128 atoms whose images lie 9.9 Å apart. There, at one mean-value k-point, away from Γ, VASP relaxed twelve defect structures with PBEsol, and then, with r²SCAN+rVV10, the best at each charge that the defect held. A relaxation stops, often at its first step in the second functional, once it is predicted to gain under 4 meV more in the first or 8 meV in the second, and that gain is counted. One that runs out of steps may have up to 50 meV left. The size correction (after Kumagai and Oba) uses a static permittivity of 2.7 to 3.2 by axis. Of three sites it is on the one that is lowest at a charge of −1, by 0.00 and 0.03 eV in PBEsol. Its other charges were started only there, and on another site its levels may differ.", "VASP then ran HSE06 on three of the defect's structures and on the perfect cell, with the atoms held. Those are the states that were stable in r²SCAN or might become so, and the hybrid hasn't tested any other charge. The valence-band top is the perfect cell's highest level, moved by r²SCAN's step from its k-point to the true top, and the gap of 4.8 eV is HSE06's by our DFT code.", "As the Fermi level rises through the gap, the defect's charge goes from +1 to 0, then −1. (+1/0) lies 0.31 eV above the valence-band top and 4.46 eV below the conduction-band bottom. (0/−1) lies 1.95 eV above the valence-band top and 2.82 eV below the conduction-band bottom.", "Counting from the valence-band top, the study from r²SCAN+rVV10's energies, in the same gap, has (+1/0) at 0.20 eV; (0/−1) at 1.85 eV.", "At a charge of −1, it has 1 C at 1.24 Å, where F had 1 C at 1.35 Å. At a charge of 0, with one unpaired electron and 62% of the atoms' spin on one O, it has 1 C at 1.30 Å, where F had 1 C at 1.35 Å, and lies 2.0 Å off the site, and 2 F atoms have moved 1.9 to 2.0 Å off their sites. At a charge of +1, it has 2 C at 1.31 to 1.50 Å, where F had 1 C at 1.35 Å, and lies 1.9 Å off the site, and 2 F atoms have moved 1.6 to 2.2 Å off their sites.", "At a charge of 0, HSE06 leaves a force of 0.9 eV/Å, net of any in the perfect cell, on an atom, so that state might gain up to some tenths of an eV by relaxing.", "At a charge of 0 it has moved so far that it is really an interstitial beside a vacancy. Only the nearest neighbours are listed, so longer bonds may be left out.", "HSE06 often makes so wide a gap too narrow, by a few tenths of an eV or, in the widest, by over 2 eV, so levels may lie further from one edge or both than is given, and one just inside the true gap may be missed.", "The remaining notes are on the crystal's structure and ground state.", "Its volume ends 7% smaller than in the measured structure from which it began. The calculation leaves out thermal and zero-point expansion."], "on_the_method": {"known_error": "Only two deep acceptors' levels were checked, which were 0.06 and 0.13 eV deeper than measured."}}, "run_times": {"this_property": ["Our DFT code, r²SCAN single point, 2 runs (64 atoms): 9 s (18 k-points) and 19 s (60 k-points) on 16 vCPUs (AMD EPYC).", "Our DFT code, r²SCAN single point with band energies, 4 runs (64 atoms): from 13 s (32 k-points, bands at 4 k-points) to 37 s (18 k-points, bands at 89 k-points) on 16 vCPUs (AMD EPYC), summing to 1.7 min.", "Our DFT code, HSE06 single point with band energies (64 atoms, 8 k-points, bands at 2 k-points): 3.9 min on 16 vCPUs (AMD EPYC).", "Our DFT code, r²SCAN DFPT Γ-point phonons, permittivity and Born charges with their ground state (64 atoms, 18 k-points, further k-points of its own for the field's response): 2.9 min on 16 vCPUs (AMD EPYC).", "pydefect, finite-size charge corrections, 14 runs: 2 to 4 s each on 4 vCPUs (AMD EPYC), summing to 37 s.", "Its runs, timed or not, include those on the perfect crystal, and the semilocal search for the defect's structures."]}}